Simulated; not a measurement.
{"formula": "Sr2SnS4", "space_group": "Ama2", "property": "Seebeck coefficient against doping and temperature", "of": {"carriers": "holes"}, "method": {"name": "Boltzmann equation at a constant relaxation time, on HSE06's bands with spin–orbit coupling, as our own script fitted them to its levels and r²SCAN's", "program": "The DFT code and BoltzTraP2 26.3.1", "known_error": "In our only tests with gaps over 1 eV in r²SCAN, on three oxides and TiCoSb, whose gaps reach 2.2 eV, it fell short of all 14 measured coefficients, typically by a third. Our checks add no k-points between the lines that a note describes, so a value can occasionally be off by several times what they show, above all where many bands cross near an edge, as in a supercell."}, "notes": ["Each mass is that of one parabolic band with as many holes and the same conductivity or Seebeck coefficient.", "The values without an axis are for grains of all orientations side by side.", "While one sign of carrier conducts, the coefficient depends on how the relaxation time changes with energy, and not on its length. The second set of values has scattering in proportion to the density of states, which in doped crystals missed measurements by more, nearly always falling short, and sometimes had the wrong sign.", "Doping only moves the Fermi level in the static crystal's bands, which is crude at 10²¹ per cm³. Phonon drag and polarons are left out, and whether the crystal can be so doped or so heated isn't calculated.", "The remaining notes are on the crystal's structure and ground state.", "The gap in r²SCAN+rVV10 is typically 20 to 30% too narrow, by our tests."], "caution": "Some of these results are doubtful; see the notes after them.", "structure": {"cell": {"a": 9.981, "b": 10.312, "c": 7.269}, "sites": [["Sr", "4a", 0, 0, 0], ["Sr", "4b", 0.25, 0.1912, 0.4607], ["Sn", "4b", 0.25, 0.2773, 0.9725], ["S", "4b", 0.25, 0.0701, 0.8145], ["S", "4b", 0.25, 0.4396, 0.7378], ["S", "8c", 0.0546, 0.2742, 0.1646]], "relaxed_in": "r²SCAN+rVV10", "starting_structure": "a measured one from the Crystallography Open Database"}, "values": {"net_doping_per_cm3": [1e+18, 1e+19, 1e+20, 1e+21], "seebeck_coefficient_microvolt_per_K": {"300 K": [649, 451, 261, 97], "600 K": [737, 539, 342, 153], "900 K": [785, 586, 388, 195]}, "seebeck_coefficient_with_scattering_by_density_of_states_microvolt_per_K": {"300 K": [554, 358, 179, 51], "600 K": [668, 470, 275, 98], "900 K": [725, 527, 330, 140]}, "seebeck_coefficient_by_axis_microvolt_per_K": {"a": {"300 K": [680, 482, 290, 104], "600 K": [749, 550, 352, 156], "900 K": [789, 591, 393, 197]}, "b": {"300 K": [620, 422, 233, 80], "600 K": [718, 520, 324, 142], "900 K": [773, 574, 377, 187]}, "c": {"300 K": [654, 456, 264, 102], "600 K": [743, 545, 348, 159], "900 K": [789, 591, 393, 200]}}, "conductivity_over_relaxation_time_1e18_per_ohm_m_s": {"300 K": [0.013, 0.13, 1.3, 11], "600 K": [0.01, 0.1, 0.99, 8.6], "900 K": [0.0075, 0.075, 0.74, 6.6]}, "conductivity_over_relaxation_time_by_axis_1e18_per_ohm_m_s": {"a": {"300 K": [0.012, 0.12, 1.2, 13], "600 K": [0.01, 0.1, 1.0, 9.3], "900 K": [0.0079, 0.079, 0.79, 7.1]}, "b": {"300 K": [0.015, 0.15, 1.4, 9.2], "600 K": [0.009, 0.09, 0.88, 6.9], "900 K": [0.0062, 0.062, 0.61, 5.3]}, "c": {"300 K": [0.014, 0.14, 1.4, 12], "600 K": [0.011, 0.11, 1.1, 9.5], "900 K": [0.0083, 0.083, 0.82, 7.4]}}, "fermi_level_below_the_valence_band_top_eV": {"300 K": [-0.12, -0.06, 0.0, 0.1], "600 K": [-0.32, -0.2, -0.07, 0.07], "900 K": [-0.54, -0.36, -0.18, 0.02]}, "conductivity_mass_in_electron_masses": {"300 K": [2.1, 2.1, 2.2, 2.5], "600 K": [2.8, 2.8, 2.8, 3.3], "900 K": [3.8, 3.8, 3.8, 4.3]}, "seebeck_mass_in_electron_masses": {"300 K": [3.3, 3.3, 3.5, 3.5], "600 K": [3.3, 3.3, 3.3, 3.1], "900 K": [3.2, 3.2, 3.2, 3.1]}, "highest_power_factor_over_relaxation_time_1e10_W_per_m_K2_s": {"300 K": 13, "600 K": 21, "900 K": 25}, "doping_at_that_power_factor_per_cm3": {"300 K": 5e+20, "600 K": 7e+20, "900 K": 1e+21}, "seebeck_coefficient_at_that_power_factor_microvolt_per_K": {"300 K": 146, "600 K": 180, "900 K": 195}, "gap_of_these_bands_eV": 3.58}, "ground_state": {"method": "r²SCAN+rVV10", "program": "dft", "energy_above_hull_meV_per_atom": 20, "magnetic_order": "none"}, "notes_on_the_results": {"notes": ["The bands are r²SCAN's, corrected by a fit to HSE06's own levels at 37 k-points. Near the edges the fit misses a point that is left out of it by about 4 meV, on average.", "The bands have a gap of 3.58 eV, against a gap of 3.05 eV in r²SCAN with spin–orbit coupling.", "Within 0.3 eV of their top, the valence bands have maxima at Γ (one valley), at Γ (one valley, 0.04 eV lower), at the zone-boundary point k = (0, 1, 0) (one valley, 0.08 eV lower), at Γ (one valley, 0.15 eV lower) and further off at other points. Here k is in the reciprocal axes of the conventional cell. Valleys with a barrier of under 15 meV between them count as one. Where two bands cross, the interpolation can make the crossing look like a valley.", "The sums count the calculated bands' states within 1.2 eV of the band edges, with BoltzTraP2's limit on the Fermi function's argument (fd._FD_XMAX) set to 60. For the second set, our script finds the mean squared velocity at each energy in bins of 0.005 meV, on up to eight randomly shifted k-meshes.", "BoltzTraP2 interpolated the bands from 296 k-points that symmetry leaves distinct, and misses further points near the edges by about 1 meV. The crystal's lattice planes lie up to 10.0 Å apart, so each k-point near a band edge was put on a line of 12 across the zone, at right angles to those planes. As a check, the sums were repeated with lines of half as many, and with a Fourier series that is smoother from one line to the next, each time with other random shifts. That changes the given tables of Seebeck coefficients and conductivities by 3% or less, with a coefficient's size taken as at least 86 μV/K and at most 500.", "The highest power factor is sought among the dopings of 10¹⁷ to 10²¹ per cm³ that give the coefficient the carriers' own sign, and leave the Fermi level within 0.5 eV of the gap. At 900 K it is still rising at one of those limits."]}, "run_times": {"this_property": ["r²SCAN single point, 2 runs (14 atoms): 14 s (32 k-points) and 26 s (108 k-points) on 4 vCPUs (AMD EPYC).", "r²SCAN single point with band energies (14 atoms, 32 k-points, bands at 55 k-points): 16 s on 16 vCPUs (AMD EPYC).", "r²SCAN single point with band energies (14 atoms, 32 k-points, bands at 15 k-points): 21 s on 4 vCPUs (AMD EPYC).", "r²SCAN+SOC single point with band energies, 8 runs (14 atoms, 32 k-points): from 22 s (bands at 4 k-points) to 2.1 min (bands at 101 k-points) on 16 vCPUs, summing to 8.5 min.", "Gaussian-process model of a hybrid's correction to the bands, 3 runs: 2 to 3 s each on 4 vCPUs (AMD EPYC), summing to 8 s.", "HSE06+SOC single point with band energies, 2 runs (14 atoms, 16 k-points, light settings): 7.2 min (bands at 12 k-points) and 11 min (bands at 18 k-points) on 16 vCPUs (AMD EPYC).", "BoltzTraP2, band interpolation and Boltzmann transport, 3 runs (14 atoms, 28 bands): from 17 s (190 irreducible k-points) to 20 s (296 irreducible k-points) on 4 vCPUs (AMD EPYC), summing to 54 s.", "BoltzTraP2, band interpolation and search for valleys (14 atoms, 28 bands, 100 irreducible k-points): 2 s on 4 vCPUs (AMD EPYC).", "Together these used 7.4 vCPU-hours."]}}